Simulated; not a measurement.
{"formula": "Cu2HgGeS4", "space_group": "I-42m", "property": "infrared spectrum", "method": {"name": "r²SCAN, from the harmonic vibrations at Γ and the Born charges", "program": "dft", "known_error": "In our tests of r²SCAN on 200 measured infrared and Raman lines of 41 crystals, half of the frequencies were within 1.6% and nine in ten within 7%, soft ones worst, but no intensity was compared with a measurement."}, "notes": ["By symmetry, the optical modes are 2A1 + 2B1, seen in Raman spectra alone; 4B2 + 6E, seen in both Raman and infrared spectra; and A2, seen in neither.", "The lines are at their harmonic, transverse frequencies. Stability away from Γ wasn't calculated. Only some are described one by one, mostly the strongest. Intensities are areas, averaged over directions and for a mole of the formula as it's written. A relative one has the largest as 100. Brackets give the direction of the field that is absorbed. Only the main shares of the kinetic energy are given. A line with no motion named may still stretch bonds.", "The remaining notes are on the crystal's structure and ground state.", "The ground state's two gaps alone don't show whether spin–orbit coupling has inverted the bands.", "r²SCAN puts Cu's and Ag's filled d levels too high, so such a compound's gap is typically 0.6 to 1.1 eV too narrow, and can close."], "caution": "Some of these results are doubtful; see the notes after them.", "structure": {"cell": {"a": 5.507, "c": 10.494}, "sites": [["Cu", "4d", 0, 0.5, 0.25], ["Hg", "2a", 0, 0, 0], ["Ge", "2b", 0, 0, 0.5], ["S", "8i", 0.2251, 0.2251, 0.365]], "relaxed_in": "r²SCAN", "starting_structure": "a measured one from the Crystallography Open Database"}, "values": {"infrared_active_lines": 10, "strongest_line_cm-1": 351, "its_intensity_km_per_mol": 715, "total_intensity_km_per_mol": 2049, "highest_polar_longitudinal_frequency_cm-1": 381, "lines": [{"frequency_cm-1": 44, "symmetry": "E (⊥ c)", "relative_intensity": 3, "raman_active": true, "kinetic_energy": "Hg 48%, Cu 37%"}, {"frequency_cm-1": 106, "symmetry": "E (⊥ c)", "relative_intensity": 2, "raman_active": true, "kinetic_energy": "Cu 66%, Ge 23%"}, {"frequency_cm-1": 144, "symmetry": "E (⊥ c)", "relative_intensity": 14, "raman_active": true, "kinetic_energy": "Cu 49%, Ge 24%, S 16%"}, {"frequency_cm-1": 148, "symmetry": "B2 (∥ c)", "relative_intensity": 5, "raman_active": true, "kinetic_energy": "Cu 66%, Ge 18%, S 15%", "motion": "stretches Cu–S"}, {"frequency_cm-1": 240, "symmetry": "E (⊥ c)", "relative_intensity": 96, "raman_active": true, "kinetic_energy": "S 73%", "motion": "stretches Cu–S"}, {"frequency_cm-1": 259, "symmetry": "E (⊥ c)", "relative_intensity": 5, "raman_active": true, "kinetic_energy": "S 87%", "motion": "stretches Cu–S"}, {"frequency_cm-1": 261, "symmetry": "B2 (∥ c)", "relative_intensity": 35, "raman_active": true, "kinetic_energy": "S 78%, Ge 18%"}, {"frequency_cm-1": 351, "symmetry": "E (⊥ c)", "relative_intensity": 100, "raman_active": true, "kinetic_energy": "S 74%, Ge 25%", "motion": "stretches Ge–S"}, {"frequency_cm-1": 373, "symmetry": "B2 (∥ c)", "relative_intensity": 25, "raman_active": true, "kinetic_energy": "S 71%, Ge 29%", "motion": "stretches Ge–S"}], "all_absorbing_lines_cm-1": [44, 54, 106, 144, 148, 240, 259, 261, 351, 373], "their_relative_intensities": [3, 1, 2, 14, 5, 96, 5, 35, 100, 25]}, "ground_state": {"method": "r²SCAN", "program": "dft", "energy_above_hull_meV_per_atom": 0, "magnetic_order": "none"}, "notes_on_the_results": {"notes": ["The second strongest line, at 240 cm⁻¹, is 96% as strong as the strongest, so a small error could make them change places.", "The Born charges, as means over directions and each element's atoms, are 0.89 for Cu, 2.73 for Hg, 2.94 for Ge and −1.86 for S.", "Spin–orbit coupling may invert the bands, and these values, which leave it out, could then be far off."]}, "run_times": {"this_property": ["r²SCAN DFPT Γ-point phonons, permittivity and Born charges with their ground state (8 atoms, 245 k-points, 2,400-point k-mesh for the field's response in a reduced basis): 12 min on 16 vCPUs (AMD EPYC)."]}}